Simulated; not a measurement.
{"formula": "InAl5", "space_group": "C2/m", "property": "Bader charges", "method": {"name": "r²SCAN, with Bader's analysis of the density", "program": "our DFT code", "known_error": "In our tests on over 100 crystals, our DFT code's and VASP's mean charges of an element differed by 0.01 e in the median, and by about 0.3 e at most, in perchlorates, where our DFT code's match a calculation with all the electrons."}, "notes": ["Sites are numbered by element in the order of the structure's list, and are given only where an element's atoms differ by 0.05 e or more.", "A Bader charge is not an oxidation state: in a salt it's usually smaller, and in an alloy it also counts how the atoms share the space.", "Our own script averages the atoms' charges, and gives any maximum of the density on a bond between two like atoms of a non-metal or metalloid to those atoms.", "Electrons between the atoms, as in an electride, count as an atom's unless the density has a maximum there."], "values": {"mean_charges_e": {"In": -0.36, "Al": 0.07}, "charges_of_unlike_sites_e": {"Al1": 0.11, "Al2": 0.03, "Al3": 0.1}, "mean_basin_volumes_Å3": {"In": 22.6, "Al": 16.7}}, "structure": {"cell": {"a": 9.448, "b": 2.909, "c": 8.383, "beta": 112.95}, "sites": [["In", "2a", 0, 0, 0], ["Al", "2c", 0, 0, 0.5], ["Al", "4i", 0.3293, 0, 0.6512], ["Al", "4i", 0.3365, 0, 0.1898]], "relaxed_in": "r²SCAN", "starting_structure": "a calculated one from the Alexandria database"}, "ground_state": {"method": "r²SCAN", "program": "our DFT code", "energy_above_hull_meV_per_atom": 115, "magnetic_order": "none"}, "run_times": {"this_property": ["Our DFT code, r²SCAN single point with Bader charges (6 atoms, 800 k-points): 30 s on 4 vCPUs (Intel Xeon)."]}}